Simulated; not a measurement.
{"formula": "BiMoF6", "space_group": "R-3", "property": "relaxed structure and formation energy", "method": {"name": "r²SCAN+U (U = 2.7 eV on Mo)", "program": "dft", "known_error": "On oxides and halides with a U in our tests, it missed measured formation enthalpies by 0.03 eV per atom and volumes by 1% on average. Its competing phases and elements may have used any of our builds. Put on one zero, their energies agreed within 0.13 meV per atom in nine of ten, but about one magnetic run in fifty ended in another state."}, "notes": ["The values with spin–orbit coupling rest on a further run, with no atom moved and the spins started along c. All the others leave it out. In our tests on four compounds of Pb, formation energies lay 0.12 eV per atom below measured enthalpies on average without the coupling, and 0.03 below with it.", "The hull is built from a list of measured and predicted phases of these elements, in the same method. Most of those were relaxed by a learned potential and then loosely by DFT, which in a few left the potential's cell as it was.", "The energies of the metals with a U, and of O₂, F₂ and Cl₂, each have a shift that is fitted to measured formation enthalpies.", "In our tests on fluorides of Cr and Co, the method favoured the metal's higher valence by about 0.2 eV per metal atom, which bears on the energy above the hull.", "The formation energy is relative to rhombohedral Bi, Mo's fitted energy and F₂'s fitted energy.", "Our list of phases has no other structure of this formula, so none was compared.", "The gap in r²SCAN+U may be too narrow, but a U on Mo or W can also open a gap in a crystal that is really a metal.", "r²SCAN+U can choose the wrong magnetic order, or give one to a crystal that really has none."], "caution": "Some of these results are doubtful; see the notes after them.", "structure": {"cell": {"a": 5.388, "c": 15.496}, "sites": [["Bi", "3a", 0, 0, 0], ["Mo", "3b", 0, 0, 0.5], ["F", "18f", 0.0208, 0.3648, 0.2465]], "relaxed_in": "r²SCAN+U (U = 2.7 eV on Mo)", "before_relaxation": {"source": "a calculated one from the Alexandria database", "space_group": "R-3", "cell": {"a": 5.612, "c": 15.566}, "sites": [["Bi", "3a", 0, 0, 0], ["Mo", "3b", 0, 0, 0.5], ["F", "18f", 0.0164, 0.382, 0.2468]]}}, "values": {"formation_energy_eV_per_atom": -2.655, "energy_above_hull_meV_per_atom": 56, "band_gap_eV": 3.59, "gap_is_direct": false, "least_direct_gap_eV": 3.84, "density_g_per_cm3": 5.36, "volume_Å3_per_atom": 16.23, "magnetic_order": "ferromagnetic", "kind_of_order_is_decided_in_this_method": false, "net_moment_μB_per_formula_unit": 3.0, "formation_energy_with_spin_orbit_eV_per_atom": -2.578, "band_gap_with_spin_orbit_eV": 2.79, "dimensions_of_bonding": 3, "is_polar": false, "nearest_neighbours_Å": {"Mo–F": 2.07, "Bi–F": 2.27}, "neighbours": {"Bi": "6 F at 2.27 Å [BiF₆ octahedron]", "Mo": "6 F at 2.07 Å [MoF₆ octahedron]", "F": "1 Mo at 2.07 Å and 1 Bi at 2.27 Å (Mo–F–Bi 137°)"}, "lowest_mixture_of_other_formulas": [{"formula": "BiF3", "space_group": "Pnma", "share_of_atoms": 0.5, "formation_energy_eV_per_atom": -2.628, "structure_is_from": "the Materials Project"}, {"formula": "MoF3", "space_group": "R-3c", "share_of_atoms": 0.5, "formation_energy_eV_per_atom": -2.795, "structure_is_from": "the Materials Project"}], "energy_above_that_mixture_meV_per_atom": 56}, "notes_on_the_results": {"notes": ["DFT reaches this structure both by itself and after a learned potential has taken the relaxation's first steps. No distortion of lower symmetry was looked for, except any that an order of spins or orbitals brings, so the crystal may be unstable against one.", "The lowest orders that were compared lie within 1 meV per magnetic atom of each other, so in this method the crystal would order only below about 10 K, if at all, unless other pairs of spins couple more strongly.", "Through its 6 F, Bi shares corners with 6 Mo. Through its 6 F, Mo shares corners with 6 Bi.", "The magnetic order is undecided, since the lowest states are too close to rank with confidence.", "The gap depends on the order: in r²SCAN+U and on the same k-points, another state, with opposed spins and no net moment, has a gap that is 0.25 eV wider.", "Occupations of the d shells' natural orbitals, out of 1 for each spin, with U = 2.7 eV on Mo: Mo, majority 0.98 × 3, 0.23 × 2 and minority 0.20 × 2, 0.09, 0.08 × 2.", "The band gap is indirect, from the zone-boundary point k = (0, 0.5, 1) to the zone-boundary point k = (0.5, 0, 0.5). Both edges of the gap belong to the majority spin. The least direct gap within one spin lies at the zone-boundary point k = (0.5, 0, 0.5). Here k is in the reciprocal axes of the conventional cell."]}, "run_times": {"relaxation_and_ground_state": ["The learned potential PET-MAD, first guess at the structure, which DFT may not use (8 atoms): 13 s on 4 vCPUs (Intel Xeon).", "r²SCAN+U single point, 8 runs (spin-polarised): from 8 s (8 atoms, 4×4×4 k-mesh) to 23 s (8 atoms, 392 k-points) on 4 vCPUs (AMD EPYC), summing to 1.8 min.", "r²SCAN+U single point (16 atoms, 196 k-points, spin-polarised): 11 s on 16 vCPUs (AMD EPYC).", "r²SCAN+U relaxation, 3 runs (8 atoms, spin-polarised): from 17 s (50 k-points, 5 steps) to 22 s (81 k-points, 8 steps) on 4 vCPUs (AMD EPYC), summing to 59 s.", "r²SCAN+U single point (8 atoms, 4×4×4 k-mesh, light settings): 6 s on 4 vCPUs (AMD EPYC).", "r²SCAN+U single point with band energies, 3 runs (8 atoms, 392 k-points, spin-polarised): from 9 s (bands at 91 k-points) to 10 s (bands at 38 k-points) on 16 vCPUs (AMD EPYC), summing to 28 s.", "r²SCAN+U single point with band energies (8 atoms, 4×4×4 k-mesh, bands at 12 k-points, spin-polarised): 11 s on 4 vCPUs (AMD EPYC).", "r²SCAN+U+SOC single point with band energies (8 atoms, 4×4×4 k-mesh, bands at 12 k-points): 42 s on 4 vCPUs (AMD EPYC).", "r²SCAN+U+SOC single point with band energies (8 atoms, 4×4×4 k-mesh, with a search for the band edges over many further k-points): 45 s on 16 vCPUs (AMD EPYC).", "Together these used 38 vCPU-minutes."]}}